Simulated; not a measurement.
{"property": "binding of a point defect to a dislocation", "host": "InP", "host_structure": "zinc-blende", "dislocation": "90° Shockley partial", "burgers_vector": "1/6⟨112⟩, 2.41 Å long", "line": "⟨110⟩", "glide_plane": "{111}", "core": "In core", "form": "glide set, with the double-period reconstruction", "defect": "Ge in place of P", "series": ["Substitutes for P, and its vacancy, at the 90° Shockley partial (In core; double period) in InP, by defect", "Ge in place of P at the dislocations of InP, by dislocation"], "definition": "The defect's energy in the perfect crystal less that at its best place found at the core, each over the same cell without it, so that a positive value means attraction. The defect is defined by the atoms added and removed, and may take any shape. The main value has the Fermi level 64% of the way up each method's own gap, which is about as near to the middle as the clean cores stay neutral in HSE06, and on each side the charge that HSE06 makes stable there, among those found. The cores' own bands keep their filling.", "cell": "A periodic cell of 576 atoms, 16.7 Å long along the line, has two straight dislocations of opposite sign, joined by a ribbon of intrinsic stacking fault. Each lies 20 Å from the nearest other, and the cell was strained to cancel its mean stress, except along the line. The two cores are chemically unlike, and can carry opposite charges, which shifts each one's electrostatic potential. One dislocation takes the defect.", "method": "Plane-wave PAW DFT in our DFT code, at 0 K, with no vibrations or spin–orbit coupling. Every run has a cutoff of 330 eV (the middle of its fade, and below the program's default for many elements) and Gaussian smearing of 0.01 eV. r²SCAN relaxed the structures, at its own lattice. The values in HSE06 and a dielectric-dependent r²SCAN hybrid (10.3% exact exchange, which is 1/ε∞ in r²SCAN) are single points on those. Each supercell's energy follows our DFT code's search for lower electronic states, magnetic ones included. The reference is a perfect supercell of 576 atoms with the same length along the line. Forces are under 0.02 eV/Å, at the k-point (¼, ¼, ¼). Charged cells have Kumagai and Oba's correction, with r²SCAN's static permittivity (a mean of 12.7), and the two cells are aligned by the potential at the atoms farthest from the cores. A charge counts only where our own test finds its carriers bound to the defect, and not spread through the cell or along a core. A carrier that only a hybrid's own relaxation would trap is missed.", "search": "At the core the learned potential PET-MAD made 66 relaxations, from unlike sites and from random leaps. At each charge of the main search another learned potential relaxed 46 starts. DFT relaxed 26 structures: the lowest of those and some sites picked for their strain or bonding, and at other charges its own lowest and some with a bond opened. The perfect crystal was searched likewise, with 7 in DFT.", "known_errors": "This kind of calculation missed its small check against measurements. In Si, r²SCAN binds neutral O 44% and neutral B 90% more strongly than measured, and neutral Au 53% more weakly, though measurements average over sites. A weaker check of sites, mostly against images of nitride alloys, passed with 9 of 10: in eight cases in GaN, AlN and diamond (four from one experiment) r²SCAN puts the solute on the observed side of the core, as its size alone would, and in GaN it picks the dislocation that gathers more Al, but not the one that gathers more Mg. Binding energies in other hosts, and the charge levels, are unchecked. In 15 repeats, a cell with 1.8 times the atoms changed r²SCAN's binding by 0.025 eV (3%) on average, and by up to 0.08 eV (20%) for a charged dopant in GaAs. In 5, a longer line changed it by 0.016 eV (1%) on average. In 29 random cases, two searches from different seeds, one twice as wide and neither with exchanges of atoms, gave main values within 0.05 eV in 25. For a vacancy and an interstitial in SiC they differed by 0.6 and 0.7 eV (19 and 66%). In 6 cases the energy at some charge differed by over 0.1 eV, so the other charges and the levels are less sure. On 67 bindings in 14 semiconductors, r²SCAN in VASP differed by 0.024 eV (2%) on average, and at most by 0.18 eV (43%), for Cu in InP. That leaves out five in which VASP ended in another spin state, and those in which it gave no value. In 58 tests of r²SCAN, PBEsol and RPBE on small cells, these settings gave forces within 0.5% of those at 600 eV with the default cores.", "doubts": ["A charged defect's binding here includes the electrostatic potential of a charged line, which depends on the distance to the other core, and in a real crystal on its screening."], "charge": {"at_the_core": 1, "in_the_perfect_crystal": -1}, "binding_energy_eV": {"r²SCAN": 0.73, "HSE06": 0.85, "dielectric-dependent r²SCAN hybrid": 0.63}, "agreement": "All find attraction. They span 0.22 eV, or 30% of their mean size.", "by_charge": {"+3": {"r²SCAN at the core": "4 In at 2.58–2.87 Å, 0.0 μB, but not stable while the clean core is neutral, so the core itself may hold these carriers", "r²SCAN in the perfect crystal": "leaves holes in a band"}, "+2": {"r²SCAN at the core": "4 In at 2.59–2.90 Å, 1.0 μB, but not stable while the clean core is neutral, so the core itself may hold these carriers", "r²SCAN in the perfect crystal": "leaves holes in a band"}, "+1": {"r²SCAN at the core": "5 In at 2.60–3.17 Å, 0.0 μB", "r²SCAN in the perfect crystal": "4 In at 2.57–2.63 Å, 0.0 μB", "binding_eV": {"r²SCAN": 1.96}}, "0": {"r²SCAN at the core": "4 In at 2.60–2.64 Å, 1.0 μB", "r²SCAN in the perfect crystal": "4 In at 2.57–2.62 Å, 1.0 μB", "binding_eV": {"r²SCAN": 0.88}}, "−1": {"r²SCAN at the core": "4 In at 2.61–2.65 Å, 0.0 μB", "r²SCAN in the perfect crystal": "4 In at 2.56 Å, 0.0 μB", "binding_eV": {"r²SCAN": 0.32, "HSE06": 0.33}}}, "charge_levels": {"about": "Transitions between the charges that count, in eV above the perfect crystal's valence edge, so with no shallow, hydrogen-like ones. HSE06 has only the charges that r²SCAN makes stable in or near its gap, at the core or in the crystal. The core's are given only within the window in which the clean core stays neutral, as judged by the clean array's bands and by opening a bond to trap two carriers.", "r²SCAN": {"crystal's_gap": 1.03, "in_the_perfect_crystal": {"0/−1": 0.12}, "window": [0.54, 1.03], "at_the_core": {"+1/−1": 0.86}, "binding_eV_with_the_Fermi_level_at_the_window's_ends": [0.97, 0.32]}, "HSE06": {"crystal's_gap": 1.36, "in_the_perfect_crystal": {"0/−1": 0.22}, "window": [0.82, 1.35], "at_the_core": {"+1/−1": 1.13}, "binding_eV_with_the_Fermi_level_at_the_window's_ends": [0.95, 0.33]}}, "by_place": {"about": "r²SCAN's binding at each unlike place that it relaxed, with the charge −1 there and in the perfect crystal. It leaves out 2 where the defect didn't hold that charge or the other dislocation changed, which may be lower.", "columns": ["x from the core's middle (Å)", "y", "the clean site's volume (% over the crystal's)", "nearest atoms", "binding (eV)"], "rows": [[-2.6, -3.2, 7.4, "4 In at 2.61–2.65 Å", 0.32], [1.0, -3.3, 4.0, "4 In at 2.58–2.64 Å", 0.2], [-11.2, -10.3, 0.1, "4 In at 2.56 Å", 0.03, "between the dislocations"], [-1.1, 0.0, 0.9, "4 In at 2.56–2.61 Å", -0.3], [0.4, 0.0, 0.9, "4 In at 2.58–2.63 Å", -0.34], [-4.8, 0.0, -2.9, "4 In at 2.54–2.58 Å", -0.47]]}, "structures_in_r²SCAN": {"about": "Of the main states. Atoms are given in Å from the guest, with z along the line, and at the core y normal to {111}. The crystal's nearest neighbours are 2.56 Å apart. A Löwdin charge depends on its basis, and suits only a comparison of the two places.", "clean_core": {"period_ang": 8.35, "in_8.35_ang_of_line": {"rings_of_3_4_5_or_7_atoms": {"5": 4, "7": 8}, "atoms_without_their_four_usual_neighbours": {"In bonded to 1 In and 3 P": 4}}, "shortest_and_longest_bonds_ang": {"In–P": [2.5, 2.69], "In–In": [2.79, 2.79]}, "least_and_greatest_bond_angle_deg": [94, 139]}, "at_the_core": {"ang_from_the_core's_middle": 0.3, "side": "level with its middle", "clean_site's_Voronoi_volume_percent_over_the_crystal's": 0.9, "clean_site's_neighbours": {"In": 4}, "electron's_potential_energy_at_the_clean_site_over_the_far_atoms'_eV": 0.44, "nearest_atoms": "5 In at 2.60–3.17 Å", "ang_off_its_site": 0.89, "host_atoms_that_moved_over_0.3_bonds": 1, "Lowdin_charge_e": -0.3, "moment_added_to_the_cell_muB": 0.0, "charge_correction_eV": 0.06, "atoms": ["Ge 0.00 0.00 0.00", "In -0.05 1.00 2.40", "In 0.00 -2.61 0.30", "In -0.56 1.00 -2.45", "In 2.80 0.83 0.28", "In -3.03 0.86 0.40", "P -0.06 3.45 -1.86", "P 1.32 -3.47 -1.77", "P -2.48 -3.43 0.37", "P -0.12 3.51 2.44", "P 0.87 -0.11 -4.21", "P 1.32 -3.50 2.35", "In -1.17 4.29 0.25", "P 4.18 -0.11 -1.68", "P 0.85 -0.16 4.43", "P -4.30 -0.09 -1.60"]}, "in_the_perfect_crystal": {"nearest_atoms": "4 In at 2.56 Å", "ang_off_its_site": 0.0, "host_atoms_that_moved_over_0.3_bonds": 0, "Lowdin_charge_e": -0.38, "moment_added_to_the_cell_muB": 0.0, "charge_correction_eV": 0.05, "atoms": ["Ge 0.00 0.00 0.00", "In -1.21 0.85 2.09", "In -1.21 0.85 -2.09", "In 0.00 -2.56 0.00", "In 2.41 0.85 0.00", "P -0.01 0.00 4.20", "P -0.01 0.00 -4.20", "P 2.44 3.43 0.00", "P -1.22 3.43 2.11", "P -1.22 3.43 -2.11", "P -2.42 -3.44 0.00", "P 3.65 0.01 2.09", "P 1.21 -3.44 2.09", "P 1.21 -3.44 -2.09", "P 3.65 0.01 -2.09", "P -3.64 0.01 2.11", "P -3.64 0.01 -2.11"]}}, "run_times": ["r²SCAN relaxation of the host alone in the dipole's cell, with a search for lower electronic states, in our DFT code (576 atoms): 53 s on one H100.", "a search of a defect's sites and shapes, with the learned potential PET-MAD, 2 runs (576 atoms): 135 to 164 s each on 16 vCPUs (Intel Xeon).", "r²SCAN relaxation of the defect in the dipole's cell, with a search for lower electronic states, in our DFT code, 26 runs (576 atoms): 50 to 186 s each on one H100.", "relaxations with a learned potential, and not DFT, 10 runs (576 atoms): 4 to 10 s each on one shared H100.", "r²SCAN relaxation of the host after the guest has left, in the dipole's cell, with a search for lower electronic states, in our DFT code, 3 runs (576 atoms): 64 to 80 s each on one H100.", "HSE06 single point of the defect in the dipole's cell, with a search for lower electronic states, in our DFT code, 3 runs (576 atoms): 116 to 124 s each on one H100.", "HSE06 single point of the host alone in the dipole's cell, with a search for lower electronic states, in our DFT code (576 atoms): 114 s on one H100.", "r²SCAN relaxation of carriers that the clean core traps, in the dipole's cell, with a search for lower electronic states, in our DFT code (576 atoms): 54 s on one H100.", "HSE06 single point of carriers that the clean core traps, in the dipole's cell, with a search for lower electronic states, in our DFT code (576 atoms): 113 s on one H200.", "r²SCAN relaxation of carriers that the clean core traps, in the dipole's cell, with a search for lower electronic states, in our DFT code (576 atoms): 85 s on one H200.", "dielectric-dependent r²SCAN hybrid single point of the defect in the dipole's cell, with a search for lower electronic states, in our DFT code (576 atoms): 158 s on one H100.", "dielectric-dependent r²SCAN hybrid single point of the host alone in the dipole's cell, with a search for lower electronic states, in our DFT code (576 atoms): 139 s on one H200.", "r²SCAN relaxation of the host alone in the perfect supercell, with a search for lower electronic states, in our DFT code (576 atoms): 46 s on one H100.", "r²SCAN relaxation of the defect in the perfect supercell, with a search for lower electronic states, in our DFT code, 5 runs (576 atoms): 52 to 182 s each on one H200.", "r²SCAN relaxation of the defect in the perfect supercell, with a search for lower electronic states, in our DFT code, 2 runs (576 atoms): 97 to 125 s each on one H100.", "HSE06 single point of the defect in the perfect supercell, with a search for lower electronic states, in our DFT code, 3 runs (576 atoms): 107 to 338 s each on one H200.", "HSE06 single point of the host alone in the perfect supercell, with a search for lower electronic states, in our DFT code (576 atoms): 111 s on one H200.", "dielectric-dependent r²SCAN hybrid single point of the defect in the perfect supercell, with a search for lower electronic states, in our DFT code (576 atoms): 157 s on one H100.", "dielectric-dependent r²SCAN hybrid single point of the host alone in the perfect supercell, with a search for lower electronic states, in our DFT code (576 atoms): 148 s on one H200."]}